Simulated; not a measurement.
{"formula": "Ca4ZrTi3Si4O20", "space_group": "P-1", "property": "refractive index and optical absorption", "method": {"name": "r²SCAN by independent particles, moved to HSE06's gap, without excitons, local fields, phonons or spin–orbit coupling", "program": "dft", "known_error": "In our tests on 54 crystals with direct gaps over 1.2 eV, it missed the refractive index measured below the gap by 3% on average, while Abbe numbers were about a quarter too high, and absorption near the edge was often only half the measured."}, "notes": ["The onsets share the error of HSE06's gap. In our tests on 35 oxides of early transition metals to which it gave over 4 eV, HSE06's gap was always wider than the measured one, mostly an edge of absorption, by 1.0 eV on average.", "Coordinates of k are in the reciprocal axes of the conventional cell.", "The remaining notes are on the crystal's structure and ground state.", "In a wide-gap oxide of Ti, V, Nb, Ta, Mo or W, the gap in r²SCAN is typically 0 to 15% below the measured edge of absorption, by our tests."], "values": {"refractive_index_at_long_wavelengths": 1.91, "electronic_permittivity": 3.64, "refractive_index_at_589_nm": 1.95, "refractive_index_at_589_nm_by_polarisation": {"at 25° from a": 1.89, "at 14° from c": 1.91, "at 7° from b": 2.05}, "birefringence_at_long_wavelengths": 0.137, "birefringence_at_589_nm": 0.158, "abbe_number": 30, "onset_of_direct_absorption_at_1_per_μm_eV": 4.75, "onset_above_band_gap_eV": 0.09, "onset_of_direct_absorption_at_10_per_μm_eV": 4.94, "direct_absorption_at_589_nm_per_μm": 0, "efficiency_of_an_ideal_solar_cell_0.5_μm_thick_by_direct_absorption_percent": 0.0}, "structure": {"cell": {"a": 6.609, "b": 7.12, "c": 8.766, "alpha": 89.46, "beta": 89.23, "gamma": 66.4}, "sites": [["Ca", "2i", 0.0056, 0.2735, 0.6652], ["Ca", "2i", 0.495, 0.2607, 0.1722], ["Zr", "1a", 0, 0, 0], ["Ti", "1c", 0, 0.5, 0], ["Ti", "1f", 0.5, 0, 0.5], ["Ti", "1h", 0.5, 0.5, 0.5], ["Si", "2i", 0, 0.7507, 0.6779], ["Si", "2i", 0.4946, 0.2544, 0.8166], ["O", "2i", -0.0014, 0.7376, 0.0817], ["O", "2i", 0.1067, 0.372, 0.2097], ["O", "2i", 0.1057, 0.8802, 0.7779], ["O", "2i", 0.1839, 0.5814, 0.5669], ["O", "2i", 0.1852, 0.0987, 0.4392], ["O", "2i", 0.311, 0.4192, 0.9297], ["O", "2i", 0.3302, 0.901, 0.0636], ["O", "2i", 0.4007, 0.1194, 0.7102], ["O", "2i", 0.3978, 0.6167, 0.29], ["O", "2i", 0.4947, 0.7504, 0.5685]], "relaxed_in": "r²SCAN", "starting_structure": "a calculated one from the Materials Project"}, "ground_state": {"method": "r²SCAN", "program": "dft", "energy_above_hull_meV_per_atom": 10, "magnetic_order": "none"}, "notes_on_the_results": {"notes": ["Every transition is moved up by 1.20 eV, which makes the least direct gap 4.75 eV, as in HSE06. The band gap in HSE06 is 4.66 eV, and without phonons nothing is absorbed between the two. The calculated cell is nearly 2 copies of a smaller one, whose bands it folds together, so the least direct gap here may be an indirect gap of that smaller cell.", "The transition across r²SCAN's least direct gap, at a point near k = (0, 0, 0.33) in this cell's folded zone, is weak: its Kane energy 2|p|²/m is 0.36 eV, as a mean over polarisations. The first transition at that point whose mean Kane energy is 1 eV or more lies 0.75 eV higher.", "Some polarisation reaches 1 per μm at 4.75 eV, and at 4.89 eV all of them do, a spread of 0.14 eV. The first polarisation lies at 7° from b and the last at 18° from c, 89° apart.", "Up to 12 eV, the mean ε₂, smoothed by 0.1 eV, has peaks of 4.3 at 5.8 eV, 2.9 at 8.0 eV and 3.6 at 11.0 eV."]}, "run_times": {"this_property": ["HSE06 single point with band energies (32 atoms, 18 k-points, bands at 9 k-points): 37 s on 16 vCPUs (AMD EPYC).", "r²SCAN single point with independent-particle optics (32 atoms, 48 k-points, 238 bands, k·p interpolation between the k-points): 66 s on 16 vCPUs (AMD EPYC).", "r²SCAN single point with independent-particle optics (32 atoms, 48 k-points, 1 k-point for the optics, 92 empty bands): 15 s on 16 vCPUs (AMD EPYC).", "Together these used 31 vCPU-minutes."]}}